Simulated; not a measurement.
{"formula": "K2ZnGe2O6", "space_group": "C222_1", "property": "large polarons", "method": {"name": "r²SCAN, by Fröhlich's model and Feynman's solution of it, from the band masses, the Born charges and the vibrations at Γ", "program": "dft", "known_error": "In our tests on six simple semiconductors and halides, the electrons' coupling lay within 20% of the value that follows from measurements in five (listed by Devreese, arXiv:cond-mat/0004497) and was half of it in CuCl (whose measured phonon we took from memory), and holes, edges of d or f bands and compounds of Pb, Bi or Po weren't tested."}, "notes": ["Masses are in electron masses, at the polar phonons' energy from each band edge, and α is the Fröhlich coupling. The model leaves out short-range forces, which can trap a carrier whatever its α.", "The remaining notes are on the crystal's structure and ground state.", "The gap in r²SCAN is typically 20 to 30% too narrow, by our tests."], "structure": {"cell": {"a": 6.376, "b": 9.806, "c": 10.825}, "sites": [["K", "8c", 0.111, 0.1739, 0.0764], ["Zn", "4b", 0, 0.7989, 0.25], ["Ge", "8c", 0.1596, 0.4907, 0.8606], ["O", "4a", 0.5057, 0, 0], ["O", "4b", 0, 0.426, 0.25], ["O", "8c", 0.1199, 0.0918, 0.6178], ["O", "8c", 0.2121, 0.3232, 0.8224]], "relaxed_in": "r²SCAN", "starting_structure": "a calculated one from the Materials Project"}, "values": {"electron_frohlich_coupling": 3.48, "electron_polaron_binding_meV": 131, "electron_polaron_mass_m_e": 0.92, "hole_frohlich_coupling": 8.77, "hole_polaron_binding_meV": null, "hole_polaron_mass_m_e": null, "mean_longitudinal_polar_phonon_meV": 36}, "ground_state": {"method": "r²SCAN", "program": "dft", "energy_above_hull_meV_per_atom": 0, "magnetic_order": "none"}, "notes_on_the_results": {"notes": ["ε∞ is 2.81 and ε₀ is 9.41, and 1/ε∞ − 1/ε₀, as a mean over directions, is 0.247. The longitudinal polar modes that screen most lie between 12 and 103 meV. One mean stands for them only roughly.", "Electrons, at Γ: the conductivity mass is 0.42, and α uses ⟨√m⟩² = 0.42. Summed over the polar modes, α is 3.48, and with a mean phonon of 36 meV the length √(ħ/2mω) is 16.0 Å. The polaron is bound by 131 meV, and its mass is 0.92.", "Holes, at Γ: the conductivity mass is 2.9, and α uses ⟨√m⟩² = 2.8. Summed over the polar modes, α is 8.77, and with a mean phonon of 36 meV the length √(ħ/2mω) is 6.1 Å. The polaron is bound by 402 meV, and its mass is 220. With the band's anisotropy, the coupling adds to the polaron's mass, to first order, as α = 11.38 would in a round band. By direction and band, the masses run from about 1.0 to 5.9 or more, so one mass stands for them only roughly. The polaron's binding and mass count as no value, since so strongly coupled a carrier may well trap itself and hop, which a large polaron's model doesn't describe.", "Each band within 0.12 eV of an edge is calculated out to 0.4 Å⁻¹ from it, and interpolated smoothly between the calculated directions. The conductivity mass is from the carriers' mean squared speed in those bands, by Boltzmann's weights. Their kT is set to two fifths of the phonons' energy, so that a parabolic band's current would be carried at that energy.", "For the coupling and the range of masses, a band is taken as a parabola in each direction, which understates α and the polaron's mass where it flattens further out. Where it doesn't reach the phonons' energy, the parabola is fitted where it comes nearest to that, and is rough. In the coupling, a split-off band counts by its Boltzmann factor at 300 K, or is left out if it's over 0.04 eV away and flat in some direction. A polaron's mass is the conductivity mass times the factor that Feynman's whole solution gives for the ellipsoid that best fits its band."]}, "run_times": {"this_property": ["r²SCAN DFPT Γ-point phonons, permittivity and Born charges with their ground state (22 atoms, 32 k-points, further k-points of its own for the field's response): 3.9 min on 4 vCPUs (Intel Xeon 6975P-C).", "r²SCAN single point with band energies (22 atoms, 32 k-points, bands at 56 k-points): 13 s on 16 vCPUs (AMD EPYC).", "Together these used 19 vCPU-minutes."]}}